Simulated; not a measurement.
{"formula": "K2Li3I5", "space_group": "C2/m", "property": "refractive index and optical absorption", "method": {"name": "r²SCAN+rVV10 by independent particles, moved to HSE06's gap, without excitons, local fields, phonons or spin–orbit coupling", "program": "dft", "known_error": "In our tests on 54 crystals with direct gaps over 1.2 eV, it missed the refractive index measured below the gap by 3% on average, while Abbe numbers were about a quarter too high, and absorption near the edge was often only half the measured."}, "notes": ["If p, d or f levels of I form a band edge, spin–orbit coupling mixes them, which can shrink the spread between polarisations.", "The onsets rest on HSE06's gap, which is too narrow in such halides, and leave out excitons, which lower a real edge and so take back part of that error. In our tests on five, that gap lay from 1.5 eV under the measured edge of absorption to 0.3 above it.", "The remaining notes are on the crystal's structure and ground state.", "The gap of a halide in r²SCAN+rVV10 is typically 25 to 35% too narrow, by our tests.", "With spin–orbit coupling a gap in r²SCAN+rVV10 is usually too narrow, so it needn't be nearer the real one than the gap without."], "caution": "Some of these results are doubtful; see the notes after them.", "values": {"refractive_index_at_long_wavelengths": 1.85, "electronic_permittivity": 3.41, "refractive_index_at_589_nm": 1.89, "birefringence_at_long_wavelengths": 0.006, "birefringence_at_589_nm": 0.007, "abbe_number": 27, "onset_of_direct_absorption_at_1_per_μm_eV": 5.12, "onset_above_band_gap_eV": 0.12, "onset_of_direct_absorption_at_10_per_μm_eV": 5.88, "direct_absorption_at_589_nm_per_μm": 0, "efficiency_of_an_ideal_solar_cell_0.5_μm_thick_by_direct_absorption_percent": 0.0}, "structure": {"cell": {"a": 15.347, "b": 4.528, "c": 10.942, "beta": 117.75}, "sites": [["K", "4i", 0.1762, 0, 0.7418], ["Li", "2a", 0, 0, 0], ["Li", "4i", 0.4342, 0, 0.6938], ["I", "2d", 0, 0.5, 0.5], ["I", "4i", 0.1627, 0, 0.3024], ["I", "4i", 0.3924, 0, 0.0651]], "relaxed_in": "r²SCAN+rVV10", "starting_structure": "a calculated one from the Alexandria database"}, "ground_state": {"method": "r²SCAN+rVV10", "program": "dft", "energy_above_hull_meV_per_atom": 3, "magnetic_order": "none"}, "notes_on_the_results": {"notes": ["Every transition is moved up by 0.36 eV, which makes the least direct gap 5.01 eV, as in HSE06. That is also its band gap.", "The transition across r²SCAN+rVV10's least direct gap, at Γ, is allowed: its Kane energy 2|p|²/m is 3.21 eV, as a mean over polarisations. Another strong transition lies only 0.15 eV higher, and isn't counted.", "Some polarisation reaches 1 per μm at 5.03 eV, and at 5.25 eV all of them do, a spread of 0.22 eV. The first polarisation lies nearly perpendicular to the ab plane and the last along b, 90° apart.", "Up to 12 eV, the mean ε₂, smoothed by 0.1 eV, has a peak of 7.5 at 7.5 eV.", "Spin–orbit coupling, which is left out, narrows the least direct gap by 0.30 eV, and may move the onsets by as much."]}, "run_times": {"this_property": ["HSE06 single point with band energies (10 atoms, 24 k-points, bands at 4 k-points): 18 s on 16 vCPUs (Intel Xeon).", "r²SCAN+rVV10 single point with independent-particle optics (10 atoms, 54 k-points, 114 bands, k·p interpolation between the k-points): 78 s on 4 vCPUs (Intel Xeon).", "r²SCAN+rVV10 single point with independent-particle optics (10 atoms, 54 k-points, 1 k-point for the optics, 32 empty bands): 42 s on 4 vCPUs (Intel Xeon).", "Together these used 13 vCPU-minutes."]}}